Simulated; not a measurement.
{"formula": "Tl3Pb2US6", "space_group": "C2/m", "property": "magnetic ordering temperature, exchange couplings and magnons", "method": {"name": "r²SCAN+rVV10 fit to collinear orders' energies, with a classical Monte Carlo", "program": "The DFT code and UppASD 6.0.2", "known_error": "Our tests had too few crystals with such spins to give its error."}, "notes": ["The couplings are from the energies of collinear orders, with the relaxed crystal held. 10 runs were made, in cells of up to 24 atoms. The k-meshes have 16 to 20 points.", "The Curie–Weiss temperature is much rougher than an ordering temperature, and can have the wrong sign where couplings compete.", "With the same couplings, quantum spins S would have mean-field and Curie–Weiss temperatures (S + 1)/S times as large as these classical ones.", "The remaining notes are on the crystal's structure and ground state.", "A partly filled 5f shell has several states in r²SCAN, and a calculation can end in one that is up to 0.1 eV per atom above the lowest, with another gap and another ranking of the magnetic orders.", "The ground state's moments on uranium are the spins alone, without the orbital moments that spin–orbit coupling brings. The real moments on uranium, and their order, may be quite different, or they may vanish.", "r²SCAN puts the filled 5f levels of uranium too high and the empty ones too low, so the real gap may be much wider than r²SCAN's.", "With spin–orbit coupling a gap in r²SCAN+rVV10 is usually too narrow, so it needn't be nearer the real one than the gap without.", "r²SCAN+rVV10 can choose the wrong magnetic order, or give one to a crystal that really has none."], "caution": "Some of these results are doubtful; see the notes after them.", "structure": {"cell": {"a": 7.268, "b": 12.421, "c": 7.608, "beta": 107.89}, "sites": [["Tl", "2a", 0, 0, 0], ["Tl", "4g", 0, 0.328, 0], ["Pb", "4h", 0, 0.166, 0.5], ["U", "2d", 0, 0.5, 0.5], ["S", "4i", 0.2751, 0, 0.7179], ["S", "8j", 0.2175, 0.3498, 0.7047]], "relaxed_in": "r²SCAN+rVV10", "starting_structure": "a calculated one from the Alexandria database"}, "values": {"neel_temperature_K": null}, "ground_state": {"method": "r²SCAN+rVV10", "program": "dft", "energy_above_hull_meV_per_atom": 0, "magnetic_order": "antiferromagnetic"}, "notes_on_the_results": {"notes": ["The fit is too poor for any of the figures below to be given as a value. Such a misfit comes from couplings of more than two spins, from orbitals that are filled differently in different orders, or from longer couplings than could be fitted.", "They are fitted to E = −Σ J e·e over pairs of unit vectors, so a positive J favours parallel spins. There are 4 couplings, out to 8.8 Å, which take in those of longer bonds. Of the couplings, 3 are too small to tell from none, and taken as none. The fit misses the energies by 0.54 meV per spin, where those energies span 2.7 meV per spin. The spins are U 1.0 μB, by the orders' net moments. Spin–orbit coupling is left out, and the functional describes the f moments of U badly, so what follows may be far from the truth.", "The chief couplings in meV, each with the first atom's number of such neighbours and how their spins lie: U–U −0.98 (2 at 8.76 Å, opposed).", "All of one atom's couplings add up to: U +1.96 meV. In such a sum each counts as positive where it favours this order. In the model, parallel spins lie 2.0 meV per spin above this order, with the structure held.", "In the model this order is stable against every small turn, so no spiral, canting or other order lies lower.", "In a classical Monte Carlo (UppASD) it orders at 0.26 K, against 7.6 K in mean field. Its couplings of over a twentieth of the strongest join the spins only into chains. The Monte Carlo's figure then rests on what little holds the order together, and on the shape of the sample that was simulated, so it isn't given as a value. Whether and where the real crystal orders would also depend on quantum fluctuations and on the anisotropy, which is left out. The Curie–Weiss temperature is −7.6 K for these classical spins.", "Magnons, by UppASD's linear spin-wave theory without anisotropy: their band is 3.9 meV wide, and long waves travel at 5.2 km/s in the fastest direction. The long waves' speed in the slowest direction couldn't be settled. But the long waves depend too much on distant couplings for that to be given as a value."]}, "run_times": {"this_property": ["r²SCAN+rVV10 single point, 10 runs (24 atoms, spin-polarised): from 14 s (16 k-points) to 28 s (20 k-points) on 16 vCPUs (Intel Xeon), summing to 3.3 min.", "UppASD, classical Heisenberg Monte Carlo temperature scan with the model's ground state and spin waves (2 spins and 2 couplings per cell, supercells of some thousands of spins): 26 s on 16 vCPUs (AMD EPYC).", "Together these used 59 vCPU-minutes."]}}